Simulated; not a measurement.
{"material": "amorphous Si₀.₉Y₀.₁O₁.₉₅ on 4H-SiC", "family": "amorphous insulators on GaN and silicon carbide", "design": {"channel": "4H-SiC", "host": "Si", "guest": "Y", "share": 0.1, "nitrogen": 0}, "what": "one cell of amorphous Si₀.₉Y₀.₁O₁.₉₅", "formula": "Y4O76Si35", "method": "Quenched from the melt with the learned potential PET-MAD, which also gave the vibrations, and relaxed with its cell in r²SCAN (our DFT code). The gap with vibrations is from one snapshot, so its difference from the gap at rest is noisy. A gap is at Γ. It passes over one filled level for every 20 anions, and up to as many empty ones that are spread over fewer than ten atoms. The optical permittivity is from r²SCAN in VASP.", "check_against_measurements": {"summary": "Barriers for holes were compared with 18 photoemission values from three groups, mostly of simple oxides on GaN. A change of insulator within one group's values was 0.63 eV off, against 1.03 eV for predicting no change, but among the metal oxides alone it was hardly better than predicting no change. Barriers for electrons failed the same check (1.6 eV off, no better than no change), and oxynitrides, the interface's own dipole and the other properties are unchecked.", "properties": {"barrier for holes": {"bar": "missed, with an error in a change of 0.63 eV, where 0.5 was allowed and predicting no change gives 1.03", "least_change_taken_as_resolved": "0.65 eV"}}, "failed": {"barrier for electrons": "an error in a change of 1.63 eV, against a bar of 0.50 and 1.60 for predicting no change"}}, "known_limit": "Against 12 measured cases on GaN and SiC, ten of this method's conduction edges were within about 0.8 eV, as often high as low. MgO's was about 3 eV too low, and that of an oxide of Al and Ti 1.5 eV too high. So a change in the barrier for electrons between insulators was no better than predicting none.", "caveats": ["By our own rule, a cell is partly crystallised if its cations' strongest Bragg peak is over half a perfect crystal's. Glassy ones have 0.15 to 0.4 of it, and some lie between.", "The hybrid's gaps of these glasses can miss those of real films by about 2 eV either way. Silica's is 9.9 eV against a measured 8.9 (Afanas'ev and Stesmans, 2000), and MgO's barriers on GaN are 2.3 eV for holes and 0.1 for electrons, against a measured 1.2 and 2.8 (Supardan and colleagues, 2019)."], "quench_ps": 13.8, "partly_crystallised": false, "density_g_cm3": 2.375, "optical_permittivity_zz": 2.165, "gap_ev": {"r2scan": 5.603, "hse06": 6.71, "dielectric_dependent_pbe0": 9.595, "dielectric_dependent_pbe0_with_vibrations": 9.812}, "cations": {"Si": {"anions_around": 4.0, "median_bond_angstrom": 1.618}, "Y": {"anions_around": 5.5, "median_bond_angstrom": 2.257}}, "largest_force_left_ev_angstrom": 0.031, "structure_from_learned_potential": {"lattice_angstrom": [[12.115, 0.0, 0.0], [0.0, 12.115, 0.0], [0.0, 0.0, 12.115]], "sites_fractional": [["Si", 0.5197, 0.2084, 0.5539], ["O", 0.2266, 0.9616, 0.7254], ["O", 0.7846, 0.7586, 0.3552], ["O", 0.4662, 0.3237, 0.5972], ["O", 0.4866, 0.5341, 0.6567], ["O", 0.9303, 0.0583, 0.7494], ["Si", 0.0411, 0.5703, 0.3393], ["Si", 0.674, 0.5725, 0.1745], ["O", 0.1479, 0.553, 0.4213], ["Y", 0.5819, 0.993, 0.2393], ["O", 0.1538, 0.7771, 0.8069], ["O", 0.2509, 0.0219, 0.1439], ["Si", 0.2702, 0.5877, 0.9371], ["Y", 0.2391, 0.8701, 0.0518], ["O", 0.5343, 0.249, 0.0512], ["O", 0.6188, 0.2274, 0.4669], ["O", 0.9052, 0.7758, 0.1662], ["Y", 0.2618, 0.6131, 0.1887], ["O", 0.822, 0.1523, 0.4414], ["O", 0.4256, 0.8652, 0.6089], ["Si", 0.4009, 0.831, 0.299], ["Si", 0.8114, 0.3065, 0.9376], ["O", 0.9608, 0.4605, 0.3285], ["O", 0.1406, 0.5907, 0.9006], ["Si", 0.6712, 0.5186, 0.9338], ["Si", 0.9429, 0.1927, 0.7456], ["O", 0.0928, 0.6074, 0.2245], ["O", 0.214, 0.3059, 0.9242], ["O", 0.9559, 0.677, 0.8341], ["O", 0.3657, 0.518, 0.2859], ["O", 0.2624, 0.1254, 0.3445], ["O", 0.9367, 0.2123, 0.1765], ["O", 0.6325, 0.0496, 0.0754], ["O", 0.215, 0.1763, 0.5455], ["Si", 0.2978, 0.1015, 0.4726], ["Si", 0.4466, 0.4514, 0.5593], ["O", 0.3562, 0.7866, 0.4187], ["O", 0.7832, 0.502, 0.2085], ["O", 0.0299, 0.877, 0.6682], ["Si", 0.1433, 0.2728, 0.4863], ["Si", 0.2296, 0.3581, 0.046], ["O", 0.7689, 0.3397, 0.3517], ["Si", 0.3231, 0.0672, 0.2414], ["O", 0.0683, 0.2244, 0.7801], ["O", 0.4339, 0.1409, 0.2054], ["O", 0.8205, 0.9136, 0.6297], ["Si", 0.2945, 0.0127, 0.8296], ["Si", 0.485, 0.4697, 0.3101], ["O", 0.0309, 0.2229, 0.4364], ["O", 0.1122, 0.3514, 0.1111], ["Si", 0.5273, 0.0729, 0.7688], ["Si", 0.9376, 0.8384, 0.052], ["Si", 0.1339, 0.2018, 0.8939], ["Si", 0.4754, 0.595, 0.7751], ["O", 0.9189, 0.2319, 0.6206], ["Si", 0.7836, 0.7897, 0.2252], ["O", 0.6315, 0.8064, 0.6089], ["O", 0.2205, 0.3438, 0.3989], ["Si", 0.9353, 0.1629, 0.5066], ["Si", 0.7607, 0.7951, 0.6389], ["Si", 0.0741, 0.7051, 0.8852], ["O", 0.3116, 0.7897, 0.208], ["Si", 0.1573, 0.8522, 0.6966], ["O", 0.0445, 0.187, 0.9915], ["O", 0.2889, 0.6918, 0.0168], ["O", 0.5886, 0.1294, 0.8733], ["O", 0.8551, 0.2519, 0.8251], ["O", 0.2207, 0.791, 0.5956], ["O", 0.8444, 0.8081, 0.9595], ["O", 0.9744, 0.0387, 0.5378], ["O", 0.319, 0.4874, 0.5429], ["O", 0.3567, 0.5722, 0.8371], ["O", 0.969, 0.6635, 0.4037], ["O", 0.7478, 0.9178, 0.2156], ["O", 0.6265, 0.5263, 0.0584], ["O", 0.0581, 0.7841, 0.9998], ["Si", 0.8399, 0.6685, 0.4361], ["O", 0.2767, 0.9734, 0.4976], ["O", 0.7042, 0.7016, 0.1621], ["Y", 0.8242, 0.0789, 0.1417], ["O", 0.5094, 0.4613, 0.4422], ["O", 0.7195, 0.3971, 0.9083], ["O", 0.3281, 0.301, 0.1142], ["O", 0.8216, 0.7065, 0.5619], ["O", 0.5652, 0.1385, 0.6588], ["O", 0.7468, 0.2065, 0.0058], ["O", 0.5284, 0.8205, 0.2718], ["O", 0.5569, 0.9419, 0.7617], ["O", 0.911, 0.3531, 0.0128], ["O", 0.4255, 0.1349, 0.4922], ["O", 0.395, 0.0864, 0.7813], ["O", 0.2064, 0.0921, 0.8907], ["O", 0.6917, 0.1408, 0.2771], ["Si", 0.4504, 0.2659, 0.1547], ["Si", 0.001, 0.2771, 0.0829], ["O", 0.7866, 0.5464, 0.421], ["O", 0.3319, 0.9214, 0.9162], ["O", 0.5791, 0.5519, 0.2642], ["O", 0.498, 0.3487, 0.2473], ["Si", 0.9388, 0.9712, 0.6471], ["O", 0.5711, 0.5444, 0.8518], ["Si", 0.831, 0.7109, 0.8698], ["Si", 0.8258, 0.4571, 0.3277], ["Si", 0.6178, 0.1568, 0.9998], ["Si", 0.2075, 0.4525, 0.4815], ["O", 0.771, 0.6049, 0.9198], ["O", 0.7634, 0.753, 0.7652], ["O", 0.3965, 0.9689, 0.3003], ["O", 0.4936, 0.727, 0.7615], ["Si", 0.7221, 0.2179, 0.3815], ["O", 0.9464, 0.9671, 0.0706], ["O", 0.2718, 0.4866, 0.031], ["Si", 0.5269, 0.8337, 0.6877], ["Si", 0.3205, 0.852, 0.5293], ["O", 0.126, 0.3818, 0.5663]]}, "structure_after_r2scan": {"lattice_angstrom": [[12.05, -0.12, 0.152], [-0.12, 12.132, -0.218], [0.152, -0.218, 12.225]], "sites_fractional": [["Si", 0.5203, 0.211, 0.5581], ["O", 0.2256, 0.9521, 0.7266], ["O", 0.7993, 0.7693, 0.3492], ["O", 0.4644, 0.3267, 0.5982], ["O", 0.4885, 0.5364, 0.6576], ["O", 0.9332, 0.0641, 0.7522], ["Si", 0.046, 0.5681, 0.3406], ["Si", 0.6732, 0.5702, 0.1762], ["O", 0.1439, 0.5443, 0.4268], ["Y", 0.5862, 0.995, 0.2352], ["O", 0.1493, 0.7619, 0.7905], ["O", 0.2496, 0.0184, 0.151], ["Si", 0.2692, 0.5856, 0.9375], ["Y", 0.238, 0.8667, 0.0563], ["O", 0.534, 0.2478, 0.0532], ["O", 0.623, 0.2294, 0.4732], ["O", 0.9094, 0.7798, 0.1539], ["Y", 0.2728, 0.613, 0.188], ["O", 0.8244, 0.1575, 0.4416], ["O", 0.4213, 0.8484, 0.6114], ["Si", 0.4054, 0.8338, 0.2964], ["Si", 0.811, 0.3126, 0.9382], ["O", 0.9591, 0.4627, 0.3215], ["O", 0.1402, 0.5876, 0.9018], ["Si", 0.6659, 0.5195, 0.9369], ["Si", 0.9472, 0.1979, 0.746], ["O", 0.1053, 0.6049, 0.2297], ["O", 0.22, 0.3013, 0.9255], ["O", 0.9539, 0.6644, 0.8338], ["O", 0.3645, 0.5195, 0.2911], ["O", 0.2617, 0.1182, 0.3539], ["O", 0.932, 0.2214, 0.1735], ["O", 0.6344, 0.0521, 0.0728], ["O", 0.217, 0.1755, 0.5524], ["Si", 0.3005, 0.099, 0.4788], ["Si", 0.4444, 0.4524, 0.5613], ["O", 0.3592, 0.7889, 0.4135], ["O", 0.7784, 0.4941, 0.2037], ["O", 0.0253, 0.8782, 0.6697], ["Si", 0.1469, 0.2664, 0.4899], ["Si", 0.232, 0.3584, 0.0457], ["O", 0.7684, 0.3437, 0.3555], ["Si", 0.3232, 0.0662, 0.2462], ["O", 0.0734, 0.2303, 0.7789], ["O", 0.4294, 0.1456, 0.2074], ["O", 0.8135, 0.9141, 0.6491], ["Si", 0.2871, 0.0092, 0.8314], ["Si", 0.4833, 0.4724, 0.3138], ["O", 0.0378, 0.2089, 0.4381], ["O", 0.1119, 0.3559, 0.1093], ["Si", 0.5224, 0.0745, 0.7692], ["Si", 0.9396, 0.8422, 0.0413], ["Si", 0.1321, 0.2027, 0.8918], ["Si", 0.4768, 0.5947, 0.7781], ["O", 0.9238, 0.2303, 0.6221], ["Si", 0.7896, 0.7931, 0.2203], ["O", 0.6302, 0.7988, 0.6133], ["O", 0.226, 0.3377, 0.4042], ["Si", 0.9355, 0.1577, 0.5084], ["Si", 0.7592, 0.7916, 0.6427], ["Si", 0.0738, 0.6981, 0.8784], ["O", 0.3173, 0.7906, 0.206], ["Si", 0.1518, 0.8459, 0.6912], ["O", 0.0369, 0.1945, 0.9864], ["O", 0.2903, 0.6913, 0.0167], ["O", 0.5863, 0.1278, 0.8741], ["O", 0.8586, 0.2606, 0.8244], ["O", 0.2121, 0.7888, 0.584], ["O", 0.8469, 0.8117, 0.9496], ["O", 0.9622, 0.032, 0.5391], ["O", 0.3162, 0.4871, 0.548], ["O", 0.3558, 0.5686, 0.8364], ["O", 0.976, 0.6662, 0.402], ["O", 0.7512, 0.9193, 0.2083], ["O", 0.6192, 0.5267, 0.0615], ["O", 0.0597, 0.7857, 0.9886], ["Si", 0.8451, 0.6776, 0.4284], ["O", 0.2846, 0.9719, 0.5053], ["O", 0.7102, 0.6978, 0.1655], ["Y", 0.8268, 0.0822, 0.1347], ["O", 0.5065, 0.4621, 0.4435], ["O", 0.7174, 0.3992, 0.9109], ["O", 0.3282, 0.3055, 0.1149], ["O", 0.8248, 0.7165, 0.5539], ["O", 0.5599, 0.1439, 0.6628], ["O", 0.7474, 0.2096, 0.002], ["O", 0.5337, 0.824, 0.2681], ["O", 0.5509, 0.944, 0.7567], ["O", 0.9089, 0.3616, 0.0149], ["O", 0.4288, 0.1352, 0.4936], ["O", 0.3896, 0.085, 0.7863], ["O", 0.1948, 0.0884, 0.8883], ["O", 0.6953, 0.1419, 0.2793], ["Si", 0.4479, 0.2678, 0.1561], ["Si", 0.9969, 0.2858, 0.0806], ["O", 0.7851, 0.5576, 0.4096], ["O", 0.3221, 0.9219, 0.9176], ["O", 0.579, 0.5557, 0.2695], ["O", 0.4973, 0.3519, 0.248], ["Si", 0.9348, 0.9716, 0.6529], ["O", 0.5688, 0.5432, 0.8541], ["Si", 0.8301, 0.7063, 0.8668], ["Si", 0.8237, 0.4599, 0.3223], ["Si", 0.6184, 0.157, 0.9989], ["Si", 0.2059, 0.4488, 0.4851], ["O", 0.7651, 0.609, 0.9263], ["O", 0.7644, 0.7374, 0.7609], ["O", 0.4007, 0.9713, 0.2977], ["O", 0.4941, 0.7273, 0.7696], ["Si", 0.7254, 0.2207, 0.3843], ["O", 0.9503, 0.971, 0.0631], ["O", 0.274, 0.4868, 0.0288], ["Si", 0.5229, 0.829, 0.6899], ["Si", 0.3205, 0.848, 0.5281], ["O", 0.1225, 0.3774, 0.5676]]}, "run_times": ["r²SCAN and HSE06 on the channel's crystal in our DFT code (8 atoms): 8 s on 16 vCPUs (Intel Xeon).", "melt, quench and vibrations of the glass with PET-MAD, 6 runs (115 atoms): 2,351 to 2,452 s each on 4 vCPUs (AMD EPYC).", "r²SCAN relaxation of the glass in our DFT code, 6 runs (115 atoms): 103 to 440 s each on 16 vCPUs (AMD EPYC).", "levels of the glass in our DFT code, once with HSE06 and twice with dielectric-dependent PBE0, 6 runs (115 atoms): 226 to 365 s each on 16 vCPUs (AMD EPYC).", "melt and quench of the insulator on the channel with PET-MAD, 10 runs (286 atoms): 726 to 3,423 s each on 16 vCPUs (AMD EPYC, Intel Xeon).", "r²SCAN relaxation of the stack in our DFT code, 10 runs (382 atoms): 170 to 627 s each on 16 vCPUs (AMD EPYC, Intel Xeon)."]}